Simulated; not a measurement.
{"film": "amorphous In–Ga oxide (In:Ga = 2:1)", "defect": "an oxygen vacancy", "method": "Plane-wave PAW DFT in VASP 6.6.1, with the potentials In_d, Ga_d_GW, Zn, O and H, at 450 eV, in a periodic amorphous cell of about 72 metal atoms, made self-consistent at the one k-point (¼, ¼, ¼). Each run begins with a rough one in PBEsol, which in a charged cell gives a BRMIX warning, as it starts from neutral atoms. Every run is a single point at a structure that r²SCAN relaxed in our DFT code, in a cell that a learned potential had quenched. A defect's structure is a minimum from a search about one site. It needn't be the lowest there, nor its charge the stable one. The cell has one defect for about 100 O, and a uniform background cancels any charge. Its O are matched to the perfect film's by the least movement, which also names any vacant site, and a distance from the defect is from the nearest of that site and its H. r²SCAN and LAK are meta-GGAs, and HSE06 is a screened hybrid. A shift is a core electron's binding energy, as XPS sees it, less its element's mean in the perfect cell. An initial-state shift has no hole, and is that of the depth of r²SCAN's 1s level, for the metals too. A shift with the hole comes from the cost in total energy of taking an electron from one atom's O 1s, In 3d, Ga 2p or Zn 2p shell and out of the cell, while the valence electrons relax, without spin, and the atoms and the other core electrons are held. That cost less the 1s level's depth is set against its mean over eight O, or two atoms of that metal, drawn at random from the perfect cell, and the difference is added to the initial-state shift. A defect's cell is aligned with the perfect one on the levels of the half of the atoms that lie furthest from the defect. The atoms described are any hydroxyl's O, the nearest metal to any H on metal and, where electrons are trapped, the nearby metal or pair of metals whose spheres gain most s electrons in r²SCAN. Beside an H, those must also match the metals that hold the electrons in our DFT code. If that leaves no O or no metal, the most changed one is added, which is that within 4 Å whose 1s level the defect moves most, up or down. In, Ga and Zn count as bonded to O within 2.65, 2.35 and 2.5 Å, and to H within 2.45, 2.2 and 2.25, and H to O within 1.3.", "film's_making": "The film is modelled by 8 cubic, periodic and stoichiometric cells of 180 atoms, with no surface and no hydrogen of their own. A learned potential cooled each from a melt, at 10 K/ps from 1,900 to 700 K, at no pressure. r²SCAN relaxed the cells to zero pressure, though a cube keeps a shear stress of about 1 GPa, and aged them: it put a vacancy (neutral, and +2) or a proton at each O, or a hydride beside each metal atom, relaxed, undid that and relaxed again, and kept any form that was over 0.04 eV lower with no O–O or metal–metal bond. A wider search can still find lower ones. A sputtered or ALD film isn't made so, and its structure may differ.", "known_errors": "An initial-state shift can have the wrong sign beside a defect: in our first 450 or so defects, r²SCAN's hole added 0.4 to 1.0 eV at a hydroxyl, and took 0.3 to 1.0 eV from a metal with trapped electrons, 0.2 ± 0.1 from a hydride's metal and 0.1 ± 0.2 from an O beside a vacancy. Beside a charged defect that was alone, with no free carriers, the shifts would be roughly 0.2 eV higher for each positive charge and lower for each negative one, which can be 100% of them, and that isn't added. The few drawn atoms leave the zero of the shifts with a hole unsure by about 0.04 eV, or 8% of a shift of 0.5 eV. In five defects' cells, a cutoff of 600 eV or four k-points moved r²SCAN's shifts by at most 0.01 eV, or 2% of their mean size. Between gases, such shifts were within about 5% of those of PySCF with all electrons, though each metal had only two or three gases. No larger cell was tried, and no second code has repeated a film.", "lab_check": "Against hydroxyls' measured O 1s shifts in eight crystalline hydroxides and oxyhydroxides, r²SCAN's were 14% (0.16 eV) off on average, mostly too small, which passes our bar of 25%. LAK's and HSE06's were 12% off. In amorphous InGaZnO₄, ZnGa₂O₄ and ZnAl₂O₄, seven separations of O 1s from a metal's line, less the same in that metal's own oxide, were 92% (0.23 eV) off in r²SCAN, which misses that bar, though the sources themselves scatter by 0.1 to 0.3 eV. The shifts of metal–metal bonds in GaSe and InSe had the right sign and were 33% too small, but are too few for a test. No shift at a vacancy or a hydride was checked.", "series": "XPS shifts: oxygen vacancies in amorphous In–Ga oxide (In:Ga = 2:1)", "cell": {"name": "cell 4, site 85", "atoms_with_no_defect": "In48 Ga24 O108", "side_Å": 13.19, "film's_density_g/cm³": 6.44}, "charge": "0", "metals_about_the_vacant_site_in_the_perfect_film": "In2Ga2", "atoms_within_4_Å_of_the_defect_or_described_below,_by_their_numbers_in_this_cell,_xyz_in_Å": "the vacant site: 0.00 0.00 0.00; In 19: -1.41 1.05 0.42; Ga 50: -0.74 -1.35 -1.02; In 47: 1.30 -1.04 1.27; O 152: 0.27 0.14 -2.14; Ga 60: 1.37 1.38 -1.22; O 178: 2.32 0.02 -0.27; O 111: 0.62 -2.51 -0.15; O 116: -0.34 -1.61 2.33; O 123: 0.09 2.74 -0.97; O 89: -2.58 -0.65 -1.45; O 161: -2.00 -2.49 0.20; O 104: 1.74 0.73 2.61; O 87: -0.55 2.79 1.58; O 98: -3.13 0.07 1.39; O 150: -0.76 -2.54 -2.46; O 162: 2.50 2.60 0.16; Ga 53: -3.51 -1.28 0.22; Ga 62: 0.96 3.57 0.69; O 171: -2.78 2.56 -0.18; Ga 70: -0.33 0.67 -3.79; In 8: 3.51 1.19 1.27; In 46: -0.52 -3.58 1.60", "about_this_form": ["In r²SCAN this form's highest filled level lies 0.3 to 0.7 eV under the conduction edge. "], "atoms": [{"line": "O 1s of atom 89", "is": "the most changed O within 4 Å", "neighbours_(and_how_many_O_each_metal_has)": "Ga at 2.02 Å (5 O), Ga at 2.02 Å (5 O), In at 2.11 Å (5 O), In at 2.36 Å (6 O)", "from_the_defect_Å": 3.03, "in_the_perfect_film": "Ga at 1.98 Å (5 O), In at 2.08 Å (5 O), In at 2.16 Å (6 O)", "moved_from_there_Å": 0.78, "initial-state_shift_in_r²SCAN_eV": 0.16, "of_which_the_change_from_the_perfect_film_eV": 0.63, "shift_with_the_hole_eV": {"r²SCAN": -0.07, "LAK": -0.11, "HSE06": -0.12}}, {"line": "In 3d of atom 19", "is": "a metal with a share of the trapped electrons", "neighbours": "O at 2.12, 2.20 and 2.26 Å; nearest metal Ga at 2.88 Å", "from_the_defect_Å": 1.81, "in_the_perfect_film": "O at 2.06, 2.10, 2.12, 2.16, 2.23 and 2.37 Å; nearest metal Ga at 2.99 Å", "moved_from_there_Å": 0.47, "s_electrons_gained_in_r²SCAN": 0.19, "initial-state_shift_in_r²SCAN_eV": 0.23, "of_which_the_change_from_the_perfect_film_eV": 0.67, "shift_with_the_hole_eV": {"r²SCAN": -0.62, "LAK": -0.58, "HSE06": -0.7}}], "other_atoms_within_4_Å": {"columns": "the atom (and its neighbours), its distance from the defect in Å, its initial-state shift in r²SCAN, and the change in that from the perfect film, in eV", "rows": ["Ga 50 (5 O) 1.85 0.05 0.26", "In 47 (5 O, was 6 O) 2.09 0.12 0.29", "O 152 (Ga3, was InGa2) 2.16 0.16 0.04", "Ga 60 (5 O) 2.29 0.27 0.10", "O 178 (In3Ga) 2.34 0.49 0.32", "O 111 (In3Ga) 2.59 0.00 -0.07", "O 116 (In3) 2.85 -0.59 0.07", "O 123 (InGa2, was In2Ga2) 2.91 -0.02 0.05", "O 161 (In2Ga2, was InGa2) 3.20 -0.39 -0.34", "O 104 (In3Ga) 3.22 0.39 0.27", "O 87 (In3Ga) 3.25 0.42 -0.10", "O 98 (In2Ga) 3.42 -0.30 0.36", "O 150 (In2Ga) 3.61 -0.57 -0.32", "O 162 (In2Ga2) 3.61 0.37 -0.23", "Ga 53 (5 O) 3.74 -0.16 -0.04", "Ga 62 (5 O) 3.76 0.33 -0.15", "O 171 (In2Ga) 3.78 -0.35 -0.23", "Ga 70 (4 O) 3.86 0.03 -0.03", "In 8 (5 O, was 6 O) 3.92 0.49 -0.06", "In 46 (7 O, was 6 O) 3.96 0.01 0.00"]}, "initial-state_shifts_in_r²SCAN_of_the_cell's_107_O": {"mean_change_from_the_perfect_film_of_the_13_within_4_Å_eV": 0.04, "greatest_eV": {"here": 0.6, "at_the_same_sites_in_the_perfect_film": 0.6}, "number_over_+0.8_eV": {"here": 0, "at_the_same_sites_in_the_perfect_film": 0}}, "mean_seconds_for_one_hole_on_16_vCPUs,_with_the_last_two_starting_from_r²SCAN's_orbitals": {"the start in PBEsol": 268, "r²SCAN": 362, "LAK": 518, "HSE06": 2322}, "run_times": ["r²SCAN ground state, with core levels and field gradients, in VASP, 2 runs (179 to 180 atoms): 813 to 1,107 s each on 16 vCPUs (AMD EPYC).", "single points with a core hole in r²SCAN, then LAK, then HSE06, in VASP, 2 runs (179 atoms): 2,746 to 4,196 s each on 16 vCPUs (AMD EPYC, Intel Xeon).", "LAK ground state, with core levels and field gradients, in VASP (179 atoms): 1,154 s on 16 vCPUs (AMD EPYC).", "HSE06 ground state, with core levels and field gradients, in VASP (179 atoms): 3,838 s on 16 vCPUs (Intel Xeon)."]}